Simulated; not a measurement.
{"formula": "Ir2TiSn", "space_group": "I4/mmm", "property": "plasma frequency and Fermi velocity", "method": {"name": "r²SCAN", "program": "The DFT code and BoltzTraP2 26.3.1", "known_error": "In our tests on 28 metals, its plasma frequencies missed the measured ones by 13% in the median and were mostly too high, most of all in the magnets Fe and FeSn, at 1.7 and 2.6 times the measured."}, "notes": ["BoltzTraP2 interpolated the bands from 1881 irreducible k-points. The sums over the Fermi surface are at 300 K, without spin–orbit coupling. The plasma frequency is Drude's, unscreened. All electrons are taken to have one mean free path λ, which isn't calculated. Correlations that make electrons heavier are left out."], "values": {"plasma_frequency_eV": 2.79, "rms_fermi_velocity_1e5_m_per_s": 6.06, "resistivity_times_mean_free_path_1e-16_ohm_m2": 41.4, "lowest_plasma_frequency_eV": 1.89, "highest_plasma_frequency_eV": 4.02, "resistivity_times_mean_free_path_along_best_axis_1e-16_ohm_m2": 21.3, "resistivity_times_mean_free_path_along_worst_axis_1e-16_ohm_m2": 78.3}, "structure": {"cell": {"a": 4.106, "c": 7.462}, "sites": [["Ir", "4d", 0, 0.5, 0.25], ["Ti", "2a", 0, 0, 0], ["Sn", "2b", 0, 0, 0.5]], "relaxed_in": "r²SCAN", "starting_structure": "a calculated one from the Alexandria database"}, "ground_state": {"method": "r²SCAN", "program": "dft", "energy_above_hull_meV_per_atom": 37, "magnetic_order": "none"}, "notes_on_the_results": {"notes": ["The plasma frequency is 1.89 eV in the ab plane and 4.02 along c, with a root mean square of 2.79. On their own k-mesh, these sums have 0.13 states per eV and atom at the Fermi level.", "The resistivity times λ is 78.3 × 10⁻¹⁶ Ω m² in the ab plane and 21.3 along c, with a harmonic mean of 41.4."]}, "run_times": {"this_property": ["r²SCAN single point with band energies, 6 runs (4 atoms, 800 k-points): from 9 s (bands at 114 k-points) to 17 s (bands at 320 k-points) on 4 vCPUs (AMD EPYC), summing to 80 s.", "r²SCAN single point with band energies (4 atoms, 800 k-points, bands at 1,881 k-points): 6 s on 16 vCPUs (AMD EPYC).", "BoltzTraP2, band interpolation and Boltzmann transport, 4 runs (4 atoms): from 10 s (4 bands, 114 irreducible k-points) to 35 s (5 bands, 1,881 irreducible k-points) on 4 vCPUs (AMD EPYC), summing to 70 s.", "Together these used 12 vCPU-minutes."]}}